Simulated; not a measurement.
{"formula": "Zr8Mn", "space_group": "I4/mmm", "property": "relaxed structure and formation energy", "method": {"name": "r²SCAN", "program": "dft", "known_error": "On magnetic metals in our tests, it missed measured formation enthalpies by 0.08 eV per atom and volumes by 2% on average. Its competing phases and elements may have used any of our builds. Put on one zero, their energies agreed within 0.13 meV per atom in nine of ten, but about one magnetic run in fifty ended in another state."}, "notes": ["A learned potential took the relaxation's first steps, and DFT finished it. No distortion of lower symmetry was looked for, except any that an order of spins or orbitals brings, so the crystal may be unstable against one.", "The hull is built from a list of measured and predicted phases of these elements, in the same method. Most of those were relaxed by a learned potential and then loosely by DFT, which in a few left the potential's cell as it was.", "In our tests the cohesive energies of 22 transition metals missed by 0.4 eV per atom on average, and a compound carries its elements' errors in proportion.", "The states at the Fermi level are averaged over about 0.1 eV.", "A label such as Zr1 counts that element's sites, in the structure's order.", "The formation energy is relative to ω-Zr (lower in r²SCAN than its usual form) and antiferromagnetic δ-Mn (lower in r²SCAN than its usual form).", "Our list of phases has no other structure of this formula, so none was compared.", "r²SCAN can give a metal moments that are too large, or that the real one lacks, and can choose the wrong order."], "values": {"formation_energy_eV_per_atom": 0.063, "energy_above_hull_meV_per_atom": 92, "cohesive_energy_eV_per_atom": 5.35, "band_gap_eV": 0.0, "states_at_fermi_level_per_eV_per_atom": 1.27, "unenhanced_sommerfeld_coefficient_mJ_per_K2_per_mol_of_atoms": 3.0, "density_g_per_cm3": 6.43, "volume_Å3_per_atom": 22.51, "magnetic_order": "ferromagnetic", "kind_of_order_is_decided_in_this_method": true, "net_moment_μB_per_formula_unit": 3.6, "dimensions_of_bonding": 3, "is_polar": false, "nearest_neighbours_Å": {"Zr–Zr": 3.13, "Zr–Mn": 3.14}, "neighbours": {"Zr1": "10 Zr (2 at 3.13, 4 at 3.16 and 4 at 3.21 Å) and 2 Mn at 3.14 Å [cuboctahedron]", "Zr2": "11 Zr (4 at 3.16, 4 at 3.18 and 3 at 3.21 Å) and 1 Mn at 3.17 Å [cuboctahedron]", "Mn": "12 Zr (8 at 3.14 and 4 at 3.17 Å) [cuboctahedron]"}, "lowest_mixture_of_other_formulas": [{"formula": "Zr", "share_of_atoms": 0.833}, {"formula": "ZrMn2", "space_group": "P6_3/mmc", "share_of_atoms": 0.167, "formation_energy_eV_per_atom": -0.171, "structure_is_from": "the Materials Project"}], "energy_above_that_mixture_meV_per_atom": 92}, "structure": {"cell": {"a": 9.555, "c": 4.439}, "sites": [["Zr", "8h", 0.336, 0.336, 0], ["Zr", "8i", 0.3319, 0, 0], ["Mn", "2a", 0, 0, 0]], "relaxed_in": "r²SCAN", "before_relaxation": {"source": "a calculated one from the Alexandria database", "space_group": "I4/mmm", "cell": {"a": 9.574, "c": 4.37}, "sites": [["Zr", "8h", 0.3372, 0.3372, 0], ["Zr", "8i", 0.3311, 0, 0], ["Mn", "2a", 0, 0, 0]]}}, "run_times": {"relaxation_and_ground_state": ["The learned potential PET-OMat, first guess at the structure, which DFT may not use (9 atoms): 8 s on 4 vCPUs (AMD EPYC).", "r²SCAN single point, 3 runs (9 atoms, spin-polarised): from 16 s (48 k-points) to 29 s (360 k-points, light settings) on 4 vCPUs (Intel Xeon), summing to 71 s.", "r²SCAN single point, 6 runs (spin-polarised): from 13 s (18 atoms, 160 k-points, light settings) to 52 s (36 atoms, 80 k-points, light settings) on 16 vCPUs, summing to 2.9 min.", "r²SCAN relaxation, 2 runs (spin-polarised): 22 s (9 atoms, 192 k-points, 5 steps) and 34 s (18 atoms, 96 k-points, 4 steps) on 16 vCPUs (Intel Xeon).", "r²SCAN single point with band energies (9 atoms, 648 k-points, bands at 129 k-points, spin-polarised): 55 s on 16 vCPUs (Intel Xeon).", "Together these used 81 vCPU-minutes."]}}